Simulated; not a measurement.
{"formula": "C5H6O7U", "space_group": "P2_1", "property": "one free layer's structure and bands, and the energy to peel it off the crystal", "method": {"name": "r²SCAN+rVV10, with HSE06 for the gap that is marked so", "program": "dft", "known_error": "In our tests its exfoliation energies lay within the wide scatter of measurements for three crystals and 35% under the one measurement for a fourth, the gaps of 11 monolayers were on average a fifth narrower than tunnelling spectra give on a substrate (which itself narrows them), and the ionisation energies of three dichalcogenides were within 0.15 eV of the usual values on a substrate, so that with the narrow gaps their affinities came out 0.4 to 0.6 eV too large, while wide-gap BN's ionisation energy was 1.5 eV too small. Those tests were all without HSE06."}, "notes": ["Energies are for each Å² that the layer has in the crystal.", "X lies along the layer's a, and Y along its b.", "The layer's other figures leave out spin–orbit coupling.", "The shortest contact between the crystal's layers is H–O.", "The layer was relaxed with about 14 Å of vacuum between its images, keeping its symmetry, and wasn't tested for distortions or unstable vibrations. Its cell is converged to about 0.3% by its stress, with any steps made between relaxations in fixed cells.", "The space group and the ground state are the bulk crystal's, as are the sizes of the errors in the later notes, though their warnings about the method hold for the layer too.", "The remaining notes are on the crystal's structure and ground state.", "Where empty 5f levels set the gap, that in r²SCAN+rVV10 can be far narrower than a hybrid functional's, and we haven't tested it against measurement.", "With spin–orbit coupling a gap in r²SCAN+rVV10 is usually too narrow, so it needn't be nearer the real one than the gap without."], "caution": "Some of these results are doubtful; see the notes after them.", "structure": {"free_layer": {"layer_group_in_its_standard_setting": "p2_12_12", "cell": {"a": 9.667, "b": 15.742, "gamma": 90.0}, "columns": ["element", "x", "y", "height_Å"], "atoms": [["U", 0.1392, 0.1397, -0.822], ["U", 0.8608, 0.8603, -0.822], ["U", 0.3608, 0.6397, 0.822], ["U", 0.6392, 0.3603, 0.822], ["H", 0.3337, 0.8508, -2.616], ["H", 0.6663, 0.1492, -2.616], ["H", 0.4138, 0.9421, -1.92], ["H", 0.5862, 0.0579, -1.92], ["H", 0.133, 0.364, -1.664], ["H", 0.867, 0.636, -1.664], ["H", 0.272, 0.4157, -0.848], ["H", 0.728, 0.5843, -0.848], ["H", 0.1032, 0.4576, -0.707], ["H", 0.8968, 0.5424, -0.707], ["H", 0.183, 0.7805, -0.259], ["H", 0.817, 0.2195, -0.259], ["H", 0.317, 0.2805, 0.259], ["H", 0.683, 0.7195, 0.259], ["H", 0.3968, 0.9576, 0.707], ["H", 0.6032, 0.0424, 0.707], ["H", 0.228, 0.9157, 0.848], ["H", 0.772, 0.0843, 0.848], ["H", 0.367, 0.864, 1.664], ["H", 0.633, 0.136, 1.664], ["H", 0.0862, 0.4421, 1.92], ["H", 0.9138, 0.5579, 1.92], ["H", 0.1663, 0.3508, 2.616], ["H", 0.8337, 0.6492, 2.616], ["C", 0.3329, 0.895, -1.773], ["C", 0.6671, 0.105, -1.773], ["C", 0.1938, 0.9393, -1.741], ["C", 0.8062, 0.0607, -1.741], ["C", 0.1628, 0.3989, -0.768], ["C", 0.8372, 0.6011, -0.768], ["C", 0.3618, 0.8451, -0.483], ["C", 0.6382, 0.1549, -0.483], ["C", 0.4885, 0.1859, -0.456], ["C", 0.5115, 0.8141, -0.456], ["C", 0.0115, 0.6859, 0.456], ["C", 0.9885, 0.3141, 0.456], ["C", 0.1382, 0.3451, 0.483], ["C", 0.8618, 0.6549, 0.483], ["C", 0.3372, 0.899, 0.768], ["C", 0.6628, 0.1011, 0.768], ["C", 0.3062, 0.4393, 1.741], ["C", 0.6938, 0.5607, 1.741], ["C", 0.1671, 0.395, 1.773], ["C", 0.8329, 0.605, 1.773], ["O", 0.1521, 0.2029, -2.275], ["O", 0.8479, 0.7971, -2.275], ["O", 0.1909, 0.0178, -2.0], ["O", 0.8091, 0.9822, -2.0], ["O", 0.0883, 0.8963, -1.468], ["O", 0.9117, 0.1037, -1.468], ["O", 0.3913, 0.1352, -0.657], ["O", 0.6087, 0.8648, -0.657], ["O", 0.3709, 0.5771, -0.64], ["O", 0.6291, 0.4229, -0.64], ["O", 0.2824, 0.7688, -0.447], ["O", 0.7176, 0.2312, -0.447], ["O", 0.4723, 0.2636, -0.165], ["O", 0.5277, 0.7364, -0.165], ["O", 0.0277, 0.7636, 0.165], ["O", 0.9723, 0.2364, 0.165], ["O", 0.2176, 0.2688, 0.447], ["O", 0.7824, 0.7312, 0.447], ["O", 0.1291, 0.0771, 0.64], ["O", 0.8709, 0.9229, 0.64], ["O", 0.1087, 0.6352, 0.657], ["O", 0.8913, 0.3648, 0.657], ["O", 0.4117, 0.3963, 1.468], ["O", 0.5883, 0.6037, 1.468], ["O", 0.3091, 0.5178, 2.0], ["O", 0.6909, 0.4822, 2.0], ["O", 0.3479, 0.7029, 2.275], ["O", 0.6521, 0.2971, 2.275]], "relaxed_in": "r²SCAN+rVV10"}, "bulk_crystal": {"cell": {"a": 8.222, "b": 9.583, "c": 10.515, "beta": 104.55}, "sites": [["U", "2a", 0.2144, 0.0038, 0.1254], ["U", "2a", 0.2382, 0.7545, 0.5891], ["H", "2a", 0.0706, 0.4316, 0.5112], ["H", "2a", 0.0867, 0.3303, 0.0049], ["H", "2a", 0.0126, 0.2632, 0.7307], ["H", "2a", 0.1268, 0.4181, 0.2311], ["H", "2a", 0.1628, 0.3982, 0.754], ["H", "2a", 0.2268, 0.2273, 0.8101], ["H", "2a", 0.3386, 0.5801, 0.9262], ["H", "2a", 0.3011, 0.5318, 0.28], ["H", "2a", 0.377, 0.2715, 0.5014], ["H", "2a", 0.4174, 0.4238, 1.0096], ["H", "2a", 0.4403, 0.2044, 0.6639], ["H", "2a", 0.4596, 0.5865, 0.0913], ["C", "2a", 0.1269, 0.1025, 0.5677], ["C", "2a", 0.1279, 0.6565, 0.0651], ["C", "2a", 0.1427, 0.2872, 0.7323], ["C", "2a", 0.1773, 0.2539, 0.5995], ["C", "2a", 0.2068, 0.5117, 0.0692], ["C", "2a", 0.2446, 0.4515, 0.2092], ["C", "2a", 0.3658, 0.5265, 0.0206], ["C", "2a", 0.3615, 0.2813, 0.6009], ["C", "2a", 0.3606, 0.3258, 0.2278], ["C", "2a", 0.4162, 0.4261, 0.6518], ["O", "2a", 0.0132, 0.1736, 0.016], ["O", "2a", 0.0222, 0.5864, 0.5018], ["O", "2a", 0.0652, 0.3285, 0.4958], ["O", "2a", 0.0837, 0.4301, 0.9791], ["O", "2a", 0.1627, 0.0352, 0.2766], ["O", "2a", 0.209, 0.7272, 0.7483], ["O", "2a", 0.2047, 0.7516, 0.1367], ["O", "2a", 0.2225, 0.0041, 0.6142], ["O", "2a", 0.269, 0.7784, 0.4299], ["O", "2a", 0.2611, 0.9803, 0.9714], ["O", "2a", 0.3308, 0.2291, 0.1439], ["O", "2a", 0.354, 0.5299, 0.5826], ["O", "2a", 0.4822, 0.9381, 0.237], ["O", "2a", 0.4824, 0.3233, 0.3281]], "relaxed_in": "r²SCAN+rVV10", "starting_structure": "a measured one from the Crystallography Open Database"}}, "values": {"exfoliation_energy_meV_per_Å2": 11.1, "exfoliation_energy_meV_per_atom": 24, "exfoliation_energy_without_relaxing_the_layer_meV_per_Å2": 13.5, "layer_band_gap_eV": 2.89, "layer_gap_is_direct": true, "layer_valence_top_at": "a point 0.9 of the way from Γ to X", "layer_conduction_bottom_at": "a point 0.9 of the way from Γ to X", "layer_band_gap_hse06_eV": 4.63, "layer_band_gap_with_spin_orbit_eV": 2.47, "layer_ionisation_energy_eV": 7.6, "layer_electron_affinity_eV": 4.72, "layer_magnetic_order": "none", "layer_thickness_between_outermost_nuclei_Å": 5.23, "layer_strain_when_freed_percent": {"least": -8.2, "greatest": 0.9}, "layer_spacing_in_the_crystal_Å": 4.88, "shortest_contact_between_layers_Å": 2.26}, "ground_state": {"method": "r²SCAN+rVV10", "program": "dft", "energy_above_hull_meV_per_atom": 131, "magnetic_order": "none"}, "notes_on_the_results": {"notes": ["The layer changes its shape when it's freed, with atoms moving by up to 2.0 Å.", "Where the edges lie is less sure than the gap, since other valleys may come close.", "In HSE06, by the DFT code, at the same positions and without spin–orbit coupling, the layer's gap is 4.63 eV, direct or nearly so. Spin–orbit coupling, which is left out, may narrow this gap, as it does those of UO₃'s forms by 0.4 to 1.0 eV (Wei et al., 2025). Without it, HSE06's gaps for four of those are 0.3 to 1.3 eV wider than the measured ones. A uranyl group also absorbs light from about 2.5 eV (Skrodzki et al., 2018, Sci. Rep. 8, 11629), by an excitation within the group, which a band gap leaves out. The crystal's gap in HSE06 is 4.52 eV.", "In the DFT code's r²SCAN+rVV10, the layer's gap is 2.47 eV with spin–orbit coupling and 2.89 eV without. The edges weren't searched for, so the gap with it may be narrower.", "The remaining notes are on the crystal's structure and ground state.", "The ground state's band edges weren't searched for again with spin–orbit coupling, so its gap with that may be too wide."]}, "run_times": {"this_property": ["r²SCAN+rVV10 single point, 13 runs (76 atoms): from 26 s to 39 s (both of those: 36 k-points) on 16 vCPUs (AMD EPYC), summing to 6.8 min.", "r²SCAN+rVV10 relaxation in a fixed cell, 11 runs (76 atoms): from 57 s (6 k-points, cell with vacuum, 7 steps) to 3.7 min (6 k-points, cell with vacuum, 27 steps) on 16 vCPUs (AMD EPYC), summing to 21 min.", "r²SCAN+rVV10 single point with band energies, 6 runs (76 atoms, cell with vacuum): from 40 s (6 k-points, bands at 7 k-points) to 1.8 min (4 k-points, bands at 27 k-points) on 16 vCPUs (AMD EPYC), summing to 7.6 min.", "HSE06 single point with band energies, 2 runs (76 atoms, bands at 2 k-points): 4.8 min (12 k-points) and 20 min (2 k-points, cell with vacuum) on 32 vCPUs (AMD EPYC).", "r²SCAN+rVV10+SOC single point with band energies (76 atoms, 4 k-points, bands at 14 k-points, cell with vacuum): 4.2 min on 16 vCPUs (AMD EPYC).", "Together these used 24 vCPU-hours."]}}